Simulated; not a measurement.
{"formula": "Cu3CdTi4O12", "space_group": "Im-3", "property": "lattice thermal conductivity", "of": {"temperature_K": 300}, "method": {"name": "the phonons' Boltzmann equation with three-phonon, four-phonon and isotope scattering but none by spins, and wave-like tunnelling between branches, on forces from r²SCAN", "program": "The DFT code, phono3py 4.13 and FourPhonon 1.3, with our own scripts for the force constants and the isotopes' scattering", "known_error": "In our test of r²SCAN near 300 K on 7 crystals with such strongly damped phonons, it was typically a factor of 1.4 from the measured value, and mostly too low. None of those was a metal or a magnet, or held hydrogen. Our tests used an earlier version of our scripts."}, "notes": ["The conductivity is a mean over directions, for the perfect lattice as it is at 0 K, whether or not that survives to this temperature.", "The force constants were fitted to the forces in 26 randomly displaced supercells, with Born charges found by perturbation theory with PBEsol+U, on the crystal as relaxed in that, with a U of 7 eV on Cu.", "The forces are those of the antiferromagnetic state that was calculated, at 0 K. Heat that the spins carry is left out, and so is their scattering of phonons. That scattering would lower the lattice's part, above all where the spins are disordered. In our test at 300 K, MnF₂, MnO and MnTe, and NiO and Fe₂O₃ with a U, came out at 0.7 to 1.4 times their measured conductivities, but Cr₂O₃ at 3.4 times.", "The strongest bonds set the cubic forces' share, which says little of a loosely held atom.", "The carriers' medians are weighted by the heat that each mode carries, and that of the free path needn't be the product of the other two. These medians follow whichever modes still carry the heat, so more scattering can raise them.", "Branches are counted from the lowest at each wavevector.", "The phonons' mesh has 343 wavevectors, and a listed mode's share of the heat is that of all its equivalent wavevectors together. The modes nearest Γ also stand for the longer waves that the mesh misses, so their shares, and those of the lowest frequencies, depend on the mesh. The four-phonon rates are sampled at random, so the lifetime and share of a mode that is scattered mostly that way can be far off.", "Tunnelling between branches is in the conductivity, and is left out of the shares of the heat and of the medians.", "The heat capacity and the diffusivity too are the vibrations' alone.", "Wavevectors q are in the reciprocal axes of the conventional cell.", "The remaining notes are on the crystal's structure and ground state.", "r²SCAN can choose the wrong magnetic order, or give one to a crystal that really has none."], "caution": "Some of these results are doubtful; see the notes after them.", "values": {"conductivity_W_per_m_K": 3.9, "isotopically_pure_conductivity_W_per_m_K": 3.9, "conductivity_in_100_nm_grains_W_per_m_K": 3.7, "frequency_below_which_heat_is_carried_in_100_nm_grains_cm-1": {"50%": 179, "90%": 327}, "percent_of_heat_by_the_lowest_three_branches_in_100_nm_grains": 15, "lattice_thermal_diffusivity_mm2_per_s": 1.2, "isochoric_heat_capacity_MJ_per_m3_K": 3.21, "heat_carriers": {"median_free_path_nm": 2.8, "median_speed_km_per_s": 3.0, "median_lifetime_ps": 0.84, "percent_of_heat_capacity_that_carries_half_the_heat": 6.7}, "frequency_below_which_heat_is_carried_cm-1": {"50%": 174, "90%": 316}, "percent_of_heat_by_frequency_cm-1": {"0 to 50": 15, "50 to 100": 9, "100 to 150": 19, "150 to 200": 21, "200 to 250": 17, "250 to 300": 7, "300 to 350": 5, "350 to 400": 3, "over 400": 4}, "percent_of_heat_by_branch": {"1": 12, "2": 6, "3": 2, "4": 4, "5": 6, "6": 7, "7 to 60": 63}, "modes_that_carry_the_most_heat": [{"branch": 1, "at": "q = (1/7, 1/7, 0)", "equivalent_wavevectors": 12, "frequency_cm-1": 36, "speed_km_per_s": 3.5, "lifetime_ps": 18, "percent_of_heat": 10.1}, {"branch": 2, "at": "q = (1/7, 1/7, 0)", "equivalent_wavevectors": 12, "frequency_cm-1": 40, "speed_km_per_s": 3.6, "lifetime_ps": 4.8, "percent_of_heat": 3.0}, {"branch": 6, "at": "q = (2/7, 1/7, 1/7)", "equivalent_wavevectors": 24, "frequency_cm-1": 123, "speed_km_per_s": 4.5, "lifetime_ps": 2.0, "percent_of_heat": 2.9}, {"branch": 17, "at": "q = (2/7, 1/7, 1/7)", "equivalent_wavevectors": 24, "frequency_cm-1": 190, "speed_km_per_s": 7.5, "lifetime_ps": 0.6, "percent_of_heat": 1.8}, {"branch": 3, "at": "q = (1/7, 1/7, 0)", "equivalent_wavevectors": 12, "frequency_cm-1": 68, "speed_km_per_s": 5.1, "lifetime_ps": 0.96, "percent_of_heat": 1.2}, {"branch": 5, "at": "q = (3/7, 2/7, 1/7)", "equivalent_wavevectors": 24, "frequency_cm-1": 105, "speed_km_per_s": 2.6, "lifetime_ps": 2.8, "percent_of_heat": 1.1}, {"branch": 15, "at": "q = (3/7, 2/7, 1/7)", "equivalent_wavevectors": 24, "frequency_cm-1": 197, "speed_km_per_s": 5.5, "lifetime_ps": 0.64, "percent_of_heat": 1.0}, {"branch": 6, "at": "q = (2/7, 0, 0)", "equivalent_wavevectors": 6, "frequency_cm-1": 108, "speed_km_per_s": 5.4, "lifetime_ps": 1.8, "percent_of_heat": 1.0}], "heat_capacity_weighted_anharmonic_linewidth_percent_of_frequency": 4.1, "cubic_forces_at_classical_thermal_displacements_percent_of_harmonic": 15, "four_phonon_percent_of_heat_carrying_phonons_scattering": 18, "tunnelling_percent_of_conductivity": 30}, "structure": {"cell": {"a": 7.384}, "sites": [["Cu", "6b", 0, 0.5, 0.5], ["Cd", "2a", 0, 0, 0], ["Ti", "8c", 0.25, 0.25, 0.25], ["O", "24g", 0, 0.1782, 0.3047]], "relaxed_in": "r²SCAN", "starting_structure": "a measured one from the Crystallography Open Database"}, "ground_state": {"method": "r²SCAN", "program": "dft", "energy_above_hull_meV_per_atom": 32, "magnetic_order": "antiferromagnetic"}, "notes_on_the_results": {"notes": ["The isotopes' scattering is by Tamura's formula, with each atom's density of modes from our own sum over 16,666 wavevectors, in place of phono3py's widths. The Boltzmann equation's time includes two further solutions that were made as checks.", "The conductivity may not be converged, since the mesh of phonons has only 343 wavevectors.", "The conductivity would be 20% higher without four-phonon scattering, and unchanged in the relaxation-time approximation.", "Our own correction for the longest sound waves, which phono3py's mesh samples poorly, gives 5% of the conductivity.", "The grains' walls are taken to scatter every phonon. The conductivity in grains includes 1.2 W/(m K) of tunnelling, which was calculated again with the walls' scattering added to the modes' widths.", "Tunnelling isn't calculated again for the mean values without four-phonon scattering and with one isotope of each element, but is held at 1.2 W/(m K).", "By the fitted force constants, the lowest optical mode at Γ is 65 cm⁻¹, with 68% of its kinetic energy on Cd, 13% on O and 12% on Cu; and the lowest mode of the waves that double the cell, at N, is 64 cm⁻¹, moving the atoms mostly across the wavevector, with 92% of its kinetic energy on Cd. A mode can be low because its atoms are heavy, so these shares needn't show which atom is held most loosely.", "At 300 K its phonons are strongly damped. Heat then also shifts their frequencies, which is left out, and can change the value by a third or more.", "A separate calculation of its harmonic spectrum, by frozen waves, found no imaginary mode at its own wavevectors.", "The remaining notes are on the crystal's structure and ground state.", "Without a U, the gap in r²SCAN of a compound with moments on an open d shell can be several times too narrow."]}, "run_times": {"this_property": ["Drawing of randomly displaced supercells: 4 s on 4 vCPUs (AMD EPYC).", "r²SCAN single point, 30 runs (spin-polarised): from 44 s (120 atoms, 6 k-points) to 5.8 min (200 atoms, 12 k-points) on 16 vCPUs (AMD EPYC), summing to 56 min.", "PBEsol+U single point, 2 runs (40 atoms, 3×3×3 k-mesh, spin-polarised): 18 to 21 s each on 4 vCPUs (Intel Xeon).", "PBEsol+U single point (40 atoms, 5×5×5 k-mesh, spin-polarised): 26 s on 16 vCPUs (Intel Xeon).", "PBEsol+U search for the lowest filling of the orbitals (40 atoms, 2×2×2 k-mesh, spin-polarised, light settings): 48 s on 4 vCPUs (Intel Xeon).", "PBEsol+U relaxation (40 atoms, 3×3×3 k-mesh, spin-polarised, 5 steps): 20 s on 16 vCPUs (Intel Xeon).", "PBEsol+U single point with band energies, 2 runs (40 atoms, 5×5×5 k-mesh, spin-polarised): 16 s (bands at 6 k-points) and 17 s (bands at 17 k-points) on 16 vCPUs (Intel Xeon).", "PBEsol+U DFPT permittivity and Born charges with their ground state (40 atoms, 54 k-points, further k-points of its own for the field's response, spin-polarised): 84 s on 16 vCPUs (AMD EPYC).", "phono3py and FourPhonon, phonon Boltzmann transport with three-phonon scattering and randomly sampled four-phonon processes, after a fit of force constants to given forces (20 atoms, 343 three-phonon q-points): 2.9 min on 16 vCPUs (AMD EPYC).", "Together these used 17 vCPU-hours."]}}